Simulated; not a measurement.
{"formula": "SrInF5", "space_group": "C2/c", "property": "spin–orbit splittings at the band edges", "method": {"name": "r²SCAN with spin–orbit coupling", "program": "dft", "known_error": "In our tests on 11 semiconductors with no atom heavier than tellurium, r²SCAN's split-off energies were typically 5% under the measured ones (in Carrier and Wei, arXiv:cond-mat/0403409), while its gaps are usually too narrow, and its spin splittings have had only one test against measurement (Sakano et al., arXiv:1205.3005)."}, "notes": ["The bands, and so the gap, were made self-consistent with spin–orbit coupling, with no atom moved.", "The crystal has an inversion, which with time reversal keeps every level twofold, so no band's spins are split.", "The remaining notes are on the crystal's structure and ground state.", "The gap of a halide in r²SCAN is typically 25 to 35% too narrow, by our tests."], "values": {"r²SCAN_gap_without_the_coupling_eV": 5.99, "r²SCAN_gap_with_the_coupling_eV": 5.99, "valence_top_at": "Γ", "conduction_bottom_at": "Γ", "valence_spin_splitting_meV": 0, "valence_spin_splitting_coefficient_α_eV_Å": 0, "conduction_spin_splitting_meV": 0, "conduction_spin_splitting_coefficient_α_eV_Å": 0}, "structure": {"cell": {"a": 9.679, "b": 6.948, "c": 8.185, "beta": 115.09}, "sites": [["Sr", "4e", 0, 0.4575, 0.25], ["In", "4a", 0, 0, 0], ["F", "4e", 0, 0.0839, 0.25], ["F", "8f", 0.0089, 0.2977, 0.9716], ["F", "8f", 0.2307, 0.0175, 0.6183]], "relaxed_in": "r²SCAN", "starting_structure": "a calculated one from the Alexandria database"}, "ground_state": {"method": "r²SCAN", "program": "dft", "energy_above_hull_meV_per_atom": 47, "magnetic_order": "none"}, "notes_on_the_results": {"notes": ["Without the coupling, neither edge is a threefold level that lies clear of the other bands, so no split-off energy is given."]}, "run_times": {"this_property": ["r²SCAN+SOC single point with band energies (14 atoms, 45 k-points, with a search for the band edges over many further k-points): 14 s on 16 vCPUs (AMD EPYC)."]}}